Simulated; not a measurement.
{"formula": "La2Pd8B", "space_group": "Amm2", "property": "relaxed structure and formation energy", "method": {"name": "r²SCAN", "program": "dft", "known_error": "On alloys and other crystals with few anions or none in our tests, it missed measured formation enthalpies by 0.05 eV per atom and volumes by 1.5% on average. Its competing phases and elements may have used any of our builds. Put on one zero, their energies agreed within 0.13 meV per atom in nine of ten, but about one magnetic run in fifty ended in another state."}, "notes": ["A learned potential took the relaxation's first steps, and DFT finished it. No distortion of lower symmetry was looked for, except any that an order of spins or orbitals brings, so the crystal may be unstable against one.", "The hull is built from a list of measured and predicted phases of these elements, in the same method. Most of those were relaxed by a learned potential and then loosely by DFT, which in a few left the potential's cell as it was.", "In our tests the cohesive energies of 22 transition metals missed by 0.4 eV per atom on average, and a compound carries its elements' errors in proportion.", "The states at the Fermi level are averaged over about 0.1 eV.", "A label such as Pd1 counts that element's sites, in the structure's order.", "Our list of phases has no other structure of this formula, so none was compared."], "structure": {"cell": {"a": 4.349, "b": 16.891, "c": 5.316}, "sites": [["La", "4d", 0, 0.1223, 0], ["Pd", "2a", 0, 0, 0.4682], ["Pd", "2b", 0.5, 0, 0.883], ["Pd", "4d", 0, 0.197, 0.5001], ["Pd", "4e", 0.5, 0.1024, 0.4815], ["Pd", "4e", 0.5, 0.2467, 0.2371], ["B", "2b", 0.5, 0, 0.2779]], "relaxed_in": "r²SCAN", "before_relaxation": {"source": "a calculated one, made by putting other elements into a structure from the Materials Project or the Crystallography Open Database and relaxing it with the learned potential PET-OMat", "space_group": "Amm2", "cell": {"a": 4.376, "b": 17.075, "c": 5.322}, "sites": [["La", "4d", 0, 0.1224, 0], ["Pd", "2a", 0, 0, 0.472], ["Pd", "2b", 0.5, 0, 0.8869], ["Pd", "4d", 0, 0.1969, 0.4981], ["Pd", "4e", 0.5, 0.1027, 0.4806], ["Pd", "4e", 0.5, 0.2493, 0.2445], ["B", "2b", 0.5, 0, 0.2811]]}}, "values": {"formation_energy_eV_per_atom": -0.664, "energy_above_hull_meV_per_atom": 22, "cohesive_energy_eV_per_atom": 4.92, "band_gap_eV": 0.0, "states_at_fermi_level_per_eV_per_atom": 0.37, "unenhanced_sommerfeld_coefficient_mJ_per_K2_per_mol_of_atoms": 0.88, "density_g_per_cm3": 9.7, "volume_Å3_per_atom": 17.75, "magnetic_order": "none", "dimensions_of_bonding": 3, "is_polar": true, "nearest_neighbours_Å": {"Pd–B": 2.04, "Pd–Pd": 2.66, "La–Pd": 2.94}, "neighbours": {"La": "15 Pd at 2.94 to 3.53 Å and 2 B at 3.34 Å", "Pd1": "2 B at 2.40 Å (130° apart), 8 Pd (4 at 2.78, 2 at 3.10 and 2 at 3.33 Å) and 4 La (2 at 3.23 and 2 at 3.50 Å)", "Pd2": "1 B at 2.10 Å, 4 Pd (2 at 2.75 and 2 at 3.10 Å) and 4 La at 3.06 Å", "Pd3": "9 Pd (6 at 2.69 to 2.72 and 3 at 3.21 to 3.33 Å) and 3 La (2 at 2.94 and 1 at 3.05 Å)", "Pd4": "1 B at 2.04 Å, 7 Pd at 2.70 to 2.89 Å and 4 La (2 at 3.38 and 2 at 3.53 Å) [1 more Pd at 3.46 Å]", "Pd5": "8 Pd at 2.66 to 2.89 Å and 4 La (2 at 3.28 and 2 at 3.40 Å) [distorted icosahedron]", "B": "5 Pd (2 at 2.04, 1 at 2.10 and 2 at 2.40 Å) and 4 La at 3.34 Å"}, "lowest_mixture_of_other_formulas": [{"formula": "La3Pd13B2", "space_group": "P6/mmm", "share_of_atoms": 0.818, "formation_energy_eV_per_atom": -0.657, "structure_is_by_analogy": true}, {"formula": "LaPd3", "space_group": "Pm-3m", "share_of_atoms": 0.182, "formation_energy_eV_per_atom": -0.82, "structure_is_from": "the Materials Project"}], "energy_above_that_mixture_meV_per_atom": 22}, "notes_on_the_results": {"notes": ["The formation energy is relative to double hcp La, fcc Pd (ferromagnetic in r²SCAN, unlike the real metal; the moments lower that metal by about 10 meV per Pd atom) and α-rhombohedral B.", "No lower state came from starting with parallel spins."]}, "run_times": {"relaxation_and_ground_state": ["r²SCAN single point, 5 runs (11 atoms): from 17 s (200 k-points, light settings) to 39 s (448 k-points) on 4 vCPUs (AMD EPYC), summing to 2.3 min.", "r²SCAN relaxation (11 atoms, 224 k-points, 6 steps): 19 s on 16 vCPUs (AMD EPYC).", "r²SCAN single point with band energies (11 atoms, 240 k-points, bands at 202 k-points): 26 s on 16 vCPUs (AMD EPYC).", "Together these used 21 vCPU-minutes."]}}